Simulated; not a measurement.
{"formula": "Ba4FeRh2O9", "space_group": "P321", "property": "refractive index and optical absorption", "method": {"name": "r²SCAN+U by independent particles, moved to HSE06's gap, without excitons, local fields, phonons or spin–orbit coupling", "program": "dft", "known_error": "We have no test on magnets, and in our tests on 54 other crystals with direct gaps over 1.2 eV, it missed the refractive index measured below the gap by 3% on average."}, "notes": ["The onsets share the error of HSE06's gap. In our tests on 44 magnetic insulators of 3d metals, HSE06 missed the measured gap, mostly an edge of absorption, by 0.7 eV on average, and was usually too wide.", "The remaining notes are on the crystal's structure and ground state.", "r²SCAN+U can choose the wrong magnetic order, or give one to a crystal that really has none."], "caution": "Some of these results are doubtful; see the notes after them.", "values": {"refractive_index_at_long_wavelengths": 2.32, "electronic_permittivity": 5.47, "refractive_index_at_589_nm": 2.49, "refractive_index_at_589_nm_by_polarisation": {"across c": 2.2, "along c": 3.07}, "birefringence_at_long_wavelengths": 0.551, "birefringence_at_589_nm": 0.869, "abbe_number": null, "onset_of_direct_absorption_at_1_per_μm_eV": 1.56, "onset_above_band_gap_eV": 0.15, "onset_of_direct_absorption_at_10_per_μm_eV": 1.96, "direct_absorption_at_589_nm_per_μm": 22, "efficiency_of_an_ideal_solar_cell_0.5_μm_thick_by_direct_absorption_percent": 25.6}, "structure": {"cell": {"a": 10.147, "c": 8.129}, "sites": [["Ba", "3e", 0.3622, 0, 0], ["Ba", "3f", 0.3299, 0, 0.5], ["Ba", "6g", 0.027, 0.6942, 0.7525], ["Fe", "1a", 0, 0, 0], ["Fe", "2d", "1/3", "2/3", 0.2406], ["Rh", "2c", 0, 0, 0.3388], ["Rh", "2d", "1/3", "2/3", 0.577], ["Rh", "2d", "1/3", "2/3", 0.9002], ["O", "3f", 0.8446, 0, 0.5], ["O", "6g", 0.0079, 0.1539, 0.1772], ["O", "6g", 0.1687, 0.516, 0.7383], ["O", "6g", 0.19, 0.6801, 0.0615], ["O", "6g", 0.1905, 0.6772, 0.4166]], "relaxed_in": "r²SCAN+U (U = 2.5 eV on Fe)", "starting_structure": "a guess, made by putting other elements into another crystal's structure, and relaxing or resizing it with learned potentials"}, "ground_state": {"method": "r²SCAN+U", "program": "dft", "energy_above_hull_meV_per_atom": 0, "magnetic_order": "ferrimagnetic", "kind_of_order_is_decided_in_this_method": false}, "notes_on_the_results": {"notes": ["Every transition is moved up by 1.08 eV, which makes the least direct gap 1.41 eV, as in HSE06. That is also its band gap.", "The transition across r²SCAN+U's least direct gap, at L, is forbidden or nearly so: its Kane energy 2|p|²/m is under 0.01 eV. The first transition at that point whose mean Kane energy is 1 eV or more lies 0.63 eV higher.", "Some polarisation reaches 1 per μm at 1.41 eV, and at 2.18 eV all of them do, a spread of 0.76 eV. By axis, it is first reached at 2.18 eV across c and 1.41 eV along c. In between, the strongest absorption falls back to 0.47 per μm, at 1.86 eV.", "Up to 8 eV, the mean ε₂, smoothed by 0.1 eV, has 5 peaks, of which the lowest in energy and the most prominent are 4.8 at 2.1 eV, 1.8 at 4.4 eV, 7.9 at 5.8 eV and 6.5 at 7.1 eV.", "Light of 589 nm lies above the direct gap, so the index there is the real part of a complex one, which we haven't tested and which can change fast with the wavelength. The mean index doesn't rise from 656 nm to 486, where it is 2.89 and 2.00, so it has no Abbe number.", "The mean indices, the absorption, its onsets and the efficiency are from n and k averaged over the three principal polarisations, whose permittivities are the eigenvalues of the complex tensor. The electronic permittivity is the mean of those eigenvalues in the static limit, and so needn't be the mean index squared. At 589 nm the three polarisations have indices of 2.20, 2.20 and 3.07, and coefficients 4πk/λ of 0.46, 0.46 and 65 per μm. Where the polarisations differ much, a real film or powder can be far from their mean, depending on its grains' size and orientation.", "Sunlight (AM1.5G) offers 32.4 mA/cm² above the band gap of 1.41 eV, of which a film 500 nm thick on a mirror, with no reflection at its front, absorbs 25.0. With only the radiative loss of a perfect absorber with that gap, a film's efficiency would be 25.6%. That is as uncertain as the absorption near the edge.", "The shift exceeds the gap that it corrects, so the strength of the absorption near the edge is uncertain. Where that absorption is strong, the index is uncertain too, even at long wavelengths. In a magnet one shift for all transitions is crude, and those within an ion's own shell, which colour many such crystals, are missing.", "HSE06's run for the gap ends with other moments than the ground state's: the net moment per formula unit goes from 2.00 to 1.33 μB.", "HSE06 can hold up moments and open a false gap in a compound of a 4d or 5d metal that is really a metal, as many ruthenates and molybdates are.", "The remaining notes are on the crystal's structure and ground state.", "The magnetic order is undecided, since the lowest states are too close to rank with confidence.", "The crystal has moments on Rh, which has no U, and in our tests on such compounds the gap in r²SCAN+U was typically a third of HSE06's.", "The ground state leaves out spin–orbit coupling, which is strong on Rh, and can change or remove the moments, and with them the order and any gap."]}, "run_times": {"this_property": ["HSE06 single point with band energies (48 atoms, 12 k-points, bands at 3 k-points, spin-polarised): 2.6 min on 32 vCPUs (AMD EPYC).", "r²SCAN+U single point with independent-particle optics (48 atoms, 80 k-points, 475 bands, k·p interpolation between the k-points, spin-polarised): 8.5 min on 16 vCPUs (AMD EPYC).", "r²SCAN+U single point with independent-particle optics (48 atoms, 80 k-points, 1 k-point for the optics, 161 empty bands, spin-polarised): 6.5 min on 16 vCPUs (AMD EPYC).", "Together these used 5.4 vCPU-hours."]}}